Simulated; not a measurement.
{"formula": "NaAgMgBr4", "space_group": "Imma", "property": "spin–orbit splittings at the band edges", "method": {"name": "r²SCAN with spin–orbit coupling", "program": "dft", "known_error": "In our tests on 11 semiconductors with no atom heavier than tellurium, r²SCAN's split-off energies were typically 5% under the measured ones (in Carrier and Wei, arXiv:cond-mat/0403409), while its gaps are usually too narrow, and its spin splittings have had only one test against measurement (Sakano et al., arXiv:1205.3005)."}, "notes": ["The bands, and so the gap, were made self-consistent with spin–orbit coupling, with no atom moved.", "The crystal has an inversion, which with time reversal keeps every level twofold, so no band's spins are split.", "The remaining notes are on the crystal's structure and ground state.", "r²SCAN+rVV10 puts Cu's and Ag's filled d levels too high, so such a compound's gap is typically 1 to 2 eV too narrow, and can close."], "values": {"r²SCAN_gap_without_the_coupling_eV": 3.2, "r²SCAN_gap_with_the_coupling_eV": 3.14, "valence_top_at": "Γ", "conduction_bottom_at": "Γ", "valence_spin_splitting_meV": 0, "valence_spin_splitting_coefficient_α_eV_Å": 0, "conduction_spin_splitting_meV": 0, "conduction_spin_splitting_coefficient_α_eV_Å": 0}, "structure": {"cell": {"a": 8.09, "b": 8.024, "c": 11.829}, "sites": [["Na", "4a", 0, 0, 0], ["Ag", "4e", 0, 0.25, 0.6138], ["Mg", "4c", 0.25, 0.25, 0.25], ["Br", "8h", 0, 0.0197, 0.2482], ["Br", "8i", 0.2449, 0.25, 0.0284]], "relaxed_in": "r²SCAN+rVV10", "starting_structure": "a calculated one from the Alexandria database"}, "ground_state": {"method": "r²SCAN+rVV10", "program": "dft", "energy_above_hull_meV_per_atom": 43, "magnetic_order": "none"}, "notes_on_the_results": {"notes": ["Without the coupling, neither edge is a threefold level that lies clear of the other bands, so no split-off energy is given."]}, "run_times": {"this_property": ["r²SCAN single point, 2 runs (14 atoms): 13 s (3×3×3 k-mesh) and 25 s (5×5×5 k-mesh) on 4 vCPUs (Intel Xeon).", "r²SCAN single point with band energies (14 atoms, 3×3×3 k-mesh, bands at 55 k-points): 8 s on 16 vCPUs (Intel Xeon).", "r²SCAN single point with band energies (14 atoms, 3×3×3 k-mesh, bands at 4 k-points): 13 s on 4 vCPUs (Intel Xeon).", "r²SCAN+SOC single point with band energies (14 atoms, 3×3×3 k-mesh, with a search for the band edges over many further k-points): 18 s on 16 vCPUs (Intel Xeon).", "Together these used 10 vCPU-minutes."]}}